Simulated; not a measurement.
{"formula": "Mn3CoAsP3", "space_group": "Pm", "property": "electric field gradients and quadrupole couplings", "method": {"name": "r²SCAN", "program": "dft", "known_error": "In our tests on 74 crystals, none a known magnet or with a U, 83 quadrupole couplings lay typically 10% from the measured ones, but small ones can be far off, and in four salts with nearly degenerate d orbitals Fe's Mössbauer splittings were mostly 1.6 to 3 times too large."}, "notes": ["The gradients are for atoms at rest. Vzz is the tensor's principal value of largest size. A coupling is the size of eQVzz/h, for the isotope's tabulated quadrupole moment Q (Stone, IAEA, INDC(NDS)-0833, 2021). A site's number counts its element's sites in the structure's order.", "The gradients are those of the magnetic state, whose order, uneven filling of the orbitals or slight distortion can give a site a gradient or an asymmetry that the structure's symmetry forbids. Where it makes a site's atoms differ, the largest is given. An NQR line leaves out the hyperfine field of that order, which would split it.", "The remaining notes are on the crystal's structure and ground state.", "r²SCAN puts the magnetic metals Cr, Fe and Co too low in energy beside many of their compounds, so one that has been made can seem unstable, most of all where that element is among its competing phases.", "r²SCAN can give a metal moments that are too large, or that the real one lacks, and can choose the wrong order."], "caution": "Some of these results are doubtful; see the notes after them.", "values": {"sites": {"Mn1": {"Vzz_1e21_V_per_m2": 2.64, "asymmetry": 0.3, "isotope": "55Mn", "quadrupole_coupling_size_MHz": 21.1, "highest_NQR_line_MHz": 6.21}, "Mn2": {"Vzz_1e21_V_per_m2": -3.5, "asymmetry": 0.59, "isotope": "55Mn", "quadrupole_coupling_size_MHz": 27.9, "highest_NQR_line_MHz": 7.91}, "Mn3": {"Vzz_1e21_V_per_m2": -3.86, "asymmetry": 0.73, "isotope": "55Mn", "quadrupole_coupling_size_MHz": 30.8, "highest_NQR_line_MHz": 8.52}, "Co": {"Vzz_1e21_V_per_m2": 0.98, "asymmetry": 0.21, "isotope": "59Co", "quadrupole_coupling_size_MHz": 9.92, "highest_NQR_line_MHz": 2.12}, "As": {"Vzz_1e21_V_per_m2": -10.8, "asymmetry": 0.61, "Vzz_axis": "towards a neighbouring Mn", "isotope": "75As", "quadrupole_coupling_size_MHz": 81.1, "highest_NQR_line_MHz": 43.0}, "P1": {"Vzz_1e21_V_per_m2": 3.3, "asymmetry": 0.64}, "P2": {"Vzz_1e21_V_per_m2": 2.1, "asymmetry": 0.95}, "P3": {"Vzz_1e21_V_per_m2": 5.47, "asymmetry": 0.85}}}, "structure": {"cell": {"a": 5.264, "b": 3.31, "c": 5.876, "beta": 90.6}, "sites": [["Mn", "1a", 0, 0, 0], ["Mn", "1a", 0.4825, 0, 0.9097], ["Mn", "1b", 0.0007, 0.5, 0.3831], ["Co", "1b", 0.4853, 0.5, 0.4899], ["As", "1a", 0.7917, 0, 0.6165], ["P", "1a", 0.3059, 0, 0.2822], ["P", "1b", 0.1934, 0.5, 0.7686], ["P", "1b", 0.6857, 0.5, 0.1311]], "relaxed_in": "r²SCAN", "starting_structure": "a calculated one, made by putting other elements into a structure from the Materials Project or the Crystallography Open Database and relaxing it with the learned potential PET-OMat"}, "ground_state": {"method": "r²SCAN", "program": "dft", "energy_above_hull_meV_per_atom": 76, "magnetic_order": "antiferromagnetic"}, "notes_on_the_results": {"notes": ["By Löwdin's projections, As's p orbital along the axis of Vzz holds 1.32 electrons, and the two across it 1.18 each on average. These counts move charge from anions to cations, so they compare only between sites with like neighbours, and to about 0.03 electron. In our tests an imbalance of under 0.2 electron followed the gradient poorly.", "At Mn1, Mn2, Mn3, Co, P1, P2 and P3, a coarser mesh of k-points may change the gradient by up to a quarter, or by 0.04 × 10²¹ V/m² where it is small.", "Where the asymmetry is near 1, Vzz's sign and axis say little."]}, "run_times": {"this_property": ["r²SCAN single point with electric field gradients, 2 runs (16 atoms, spin-polarised): 66 s (440 k-points) and 2.6 min (900 k-points) on 16 vCPUs (Intel Xeon).", "r²SCAN single point (16 atoms, 440 k-points, spin-polarised): 91 s on 16 vCPUs (Intel Xeon).", "Together these used 84 vCPU-minutes."]}}